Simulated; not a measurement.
{"formula": "Ba4Ti3O10", "space_group": "Fmm2", "property": "electronic permittivity and Born charges", "method": {"name": "HSE06 perturbation theory, with the ions held, on the structure from r²SCAN", "program": "dft", "known_error": "In our tests of HSE06 on 19 crystals without moments, the electronic permittivity was typically 2% from the measured one, and at worst 35% too low."}, "notes": ["The indices and the reflectance, at normal incidence, hold well below the gap and above the vibrations, and the polarisability is by Clausius and Mossotti's relation. A single permittivity is a mean over directions, and the single index and the reflectance follow from the mean electronic permittivity. The principal indices are listed lowest first, and the birefringence is their spread.", "Tensors have x along a and y in the plane of a and b, and a Born tensor is that of the atom at its site's listed position, with a row for each direction of the field. An element's sites are numbered in the structure's order.", "The structure's stability wasn't tested in HSE06.", "The remaining notes are on the crystal's structure and ground state.", "The gap in r²SCAN is typically 20 to 30% too narrow, by our tests."], "structure": {"cell": {"a": 5.702, "b": 29.161, "c": 5.723}, "sites": [["Ba", "8c", 0, 0.0677, 0], ["Ba", "8c", 0, 0.2015, 0.0015], ["Ti", "4a", 0, 0, 0.4856], ["Ti", "8c", 0, 0.1374, 0.4878], ["O", "8c", 0, 0.068, 0.5159], ["O", "8c", 0, 0.2036, 0.5151], ["O", "8d", 0.244, 0, 0.2691], ["O", "16e", 0.2446, 0.1369, 0.2669]], "relaxed_in": "r²SCAN", "starting_structure": "a calculated one from the Materials Project"}, "values": {"electronic_permittivity": 4.61, "refractive_index": 2.15, "principal_refractive_indices": [2.113, 2.158, 2.166], "birefringence": 0.053, "reflectance_below_the_gap": 0.133, "electronic_polarisability_Å3_per_formula_unit": 31.0, "electronic_permittivity_tensor": [[4.69, 0, 0], [0, 4.66, 0], [0, 0, 4.47]], "born_charges_e": [{"site": "Ba1", "mean": 2.69, "tensor": [[2.81, 0, 0], [0, 2.48, 0], [0, -0.04, 2.78]]}, {"site": "Ba2", "mean": 2.8, "tensor": [[2.68, 0, 0], [0, 3.07, 0.02], [0, -0.17, 2.66]]}, {"site": "Ti1", "mean": 5.83, "tensor": [[6.21, 0, 0], [0, 5.91, 0], [0, 0, 5.38]]}, {"site": "Ti2", "mean": 5.77, "tensor": [[6.13, 0, 0], [0, 5.66, 0.08], [0, 0.18, 5.52]]}, {"site": "O1", "mean": -2.92, "tensor": [[-1.99, 0, 0], [0, -4.77, -0.02], [0, -0.07, -2.01]]}, {"site": "O2", "mean": -2.77, "tensor": [[-2.12, 0, 0], [0, -4.06, -0.14], [0, -0.27, -2.13]]}, {"site": "O3", "mean": -2.81, "tensor": [[-3.55, 0, 1.47], [0, -1.8, 0], [1.27, 0, -3.1]]}, {"site": "O4", "mean": -2.83, "tensor": [[-3.53, -0.02, 1.43], [0.02, -1.77, -0.03], [1.28, 0.03, -3.2]]}]}, "ground_state": {"method": "r²SCAN", "program": "dft", "energy_above_hull_meV_per_atom": 3, "magnetic_order": "none"}, "run_times": {"this_property": ["HSE06 single point (17 atoms, 25 k-points): 48 s on 16 vCPUs (AMD EPYC).", "HSE06 DFPT permittivity and Born charges with their ground state (17 atoms, 25 k-points): 9.5 min on 16 vCPUs (Intel Xeon).", "Together these used 2.7 vCPU-hours."]}}